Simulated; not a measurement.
{"formula": "La3CoIn", "space_group": "R-3c", "property": "Bader charges", "method": {"name": "r²SCAN, with Bader's analysis of the density", "program": "our DFT code", "known_error": "In our tests on over 100 crystals, our DFT code's and VASP's mean charges of an element differed by 0.01 e in the median, and by about 0.3 e at most, in perchlorates, where our DFT code's match a calculation with all the electrons."}, "notes": ["A Bader charge is not an oxidation state: in a salt it's usually smaller, and in an alloy it also counts how the atoms share the space.", "Our own script averages the atoms' charges, and gives any maximum of the density on a bond between two like atoms of a non-metal or metalloid to those atoms.", "Electrons between the atoms, as in an electride, count as an atom's unless the density has a maximum there.", "The remaining notes are on the crystal's structure and ground state.", "r²SCAN puts the magnetic metals Cr, Fe and Co too low in energy beside many of their compounds, so one that has been made can seem unstable, most of all where that element is among its competing phases."], "caution": "The crystal's structure or ground state is in some doubt; see the notes after the results.", "structure": {"cell": {"a": 7.494, "c": 18.347}, "sites": [["La", "18e", 0.4777, 0, 0.25], ["Co", "6b", 0, 0, 0], ["In", "6a", 0, 0, 0.25]], "relaxed_in": "r²SCAN", "starting_structure": "a calculated one from the Open Quantum Materials Database"}, "values": {"mean_charges_e": {"La": 1.03, "Co": -1.24, "In": -1.86}, "mean_basin_volumes_Å3": {"La": 26.8, "Co": 19.5, "In": 48.7}}, "ground_state": {"method": "r²SCAN", "program": "our DFT code", "energy_above_hull_meV_per_atom": 38, "magnetic_order": "none"}, "notes_on_the_results": {"notes": ["The remaining notes are on the crystal's structure and ground state.", "Another structure of this formula, one built by analogy with a form of La₃CoTl, in space group P6_3/mmc, lies 37 meV per atom below the crystal."]}, "run_times": {"this_property": ["Our DFT code, r²SCAN single point with Bader charges (10 atoms, 7×7×7 k-mesh): 41 s on 4 vCPUs (AMD EPYC)."]}}